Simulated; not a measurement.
{"formula": "SiP", "space_group": "P-3m1", "property": "refractive index and optical absorption", "method": {"name": "r²SCAN+rVV10 by independent particles, moved to HSE06's gap, without excitons, local fields, phonons or spin–orbit coupling", "program": "dft", "known_error": "In our tests on 54 crystals with direct gaps over 1.2 eV, it missed the refractive index measured below the gap by 3% on average, while Abbe numbers were about a quarter too high, and absorption near the edge was often only half the measured."}, "notes": ["Local fields would lower the index and the absorption most for light polarised perpendicular to its layers. In our tests on four layered semiconductors, that index less the one within the layers was 0.2 to 0.6 too high, so a large birefringence may be half the real one, and a small one many times too small or of the wrong sign.", "The onsets share the error of HSE06's gap. In our tests on 150 semiconductors to which it gave 1 to 4 eV, HSE06 missed the measured gap by 0.3 eV on average, and was up to about 1 eV too narrow in ionic ones."], "caution": "The crystal's structure or ground state is in some doubt; see the notes after the results.", "values": {"refractive_index_at_long_wavelengths": 2.97, "electronic_permittivity": 8.84, "refractive_index_at_589_nm": 3.26, "refractive_index_at_589_nm_by_polarisation": {"across c": 3.35, "along c": 3.07}, "birefringence_at_long_wavelengths": 0.261, "birefringence_at_589_nm": 0.281, "abbe_number": null, "onset_of_direct_absorption_at_1_per_μm_eV": 2.72, "onset_above_band_gap_eV": 1.61, "onset_of_direct_absorption_at_10_per_μm_eV": 2.91, "direct_absorption_at_589_nm_per_μm": 0, "efficiency_of_an_ideal_solar_cell_0.5_μm_thick_by_direct_absorption_percent": 2.7}, "structure": {"cell": {"a": 3.53, "c": 7.687}, "sites": [["Si", "2c", 0, 0, 0.1518], ["P", "2d", "1/3", "2/3", 0.2801]], "relaxed_in": "r²SCAN+rVV10", "starting_structure": "a calculated one from the Alexandria database"}, "ground_state": {"method": "r²SCAN+rVV10", "program": "dft", "energy_above_hull_meV_per_atom": 8, "magnetic_order": "none"}, "notes_on_the_results": {"notes": ["Every transition is moved up by 0.48 eV, which makes the least direct gap 2.64 eV, as in HSE06. The band gap in HSE06 is 1.11 eV, and without phonons nothing is absorbed between the two.", "The transition across r²SCAN+rVV10's least direct gap, at M, is forbidden or nearly so: its Kane energy 2|p|²/m is under 0.01 eV. The first transition at that point whose mean Kane energy is 1 eV or more lies 0.23 eV higher.", "The polarisations' onsets lie close together: their spread, from where one reaches 1 per μm to where all do, is 0.04 eV.", "Up to 10 eV, the mean ε₂, smoothed by 0.1 eV, has a peak of 28 at 5.3 eV.", "The mean index rises by 0.3074 from 656 to 486 nm, for an Abbe number of 7.4, which doesn't count, since the crystal absorbs at or near those wavelengths.", "Sunlight (AM1.5G) offers 44.1 mA/cm² above the band gap of 1.11 eV, of which a film 500 nm thick on a mirror, with no reflection at its front, absorbs 3.9 by direct transitions. With only the radiative loss of a perfect absorber with that gap, a film's efficiency would be 2.7%. With so indirect a gap a real film also absorbs with a phonon's help, as silicon does, and could be far more efficient.", "The remaining notes are on the crystal's structure and ground state.", "The crystal lies 8 meV per atom above another structure of this formula, a measured one (COD 7229436) in space group Cmc2_1.", "At its size, the gap in r²SCAN+rVV10 is typically 20 to 40% too narrow, by our tests, and can be under half the real one."]}, "run_times": {"this_property": ["HSE06 single point with band energies (4 atoms, 243 k-points, bands at 4 k-points): 9 s on 16 vCPUs (AMD EPYC).", "r²SCAN+rVV10 single point with independent-particle optics (4 atoms, 450 k-points, 26 bands, k·p interpolation between the k-points): 20 s on 4 vCPUs (Intel Xeon).", "r²SCAN+rVV10 single point with independent-particle optics (4 atoms, 450 k-points, 1 k-point for the optics, 8 empty bands): 11 s on 4 vCPUs (Intel Xeon).", "Together these used 4.5 vCPU-minutes."]}}